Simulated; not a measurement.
{"formula": "Mo2SeS3", "space_group": "P3m1", "property": "core-level shift in X-ray photoemission", "of": {"line": "Mo 3d", "reference": "molybdenum, in space group 229"}, "method": {"name": "r²SCAN without spin–orbit coupling, with a core electron taken out of one atom in a supercell of 54 atoms, and the valence electrons relaxed (ΔSCF). Our own script subtracts the reference crystal's result", "program": "VASP 6.6.1, with our DFT code and pydefect 0.10.1 for a charged supercell's images", "known_error": "In our tests on 31 lines of mostly covalent crystals with a gap and no oxygen or halogen, it missed the measured shifts by 0.3 eV on average, usually too high, and by about 0.9 in diamond, AlN and ZnS, while in ionic oxides most shifts were about 1 eV too high."}, "notes": ["The hole leaves the supercell charged. The screening part includes a correction of +0.13 eV for its periodic images, with the electrons' permittivity of 6.1 to 15.1 that our DFT code gives in r²SCAN.", "Counted from the valence band's top, as the known error's measurements of such crystals are too, a shift tells as much of that top as of the atom's charge. Counted from the Fermi level, as most spectra are, the line would lie higher by up to that top's real distance from the conduction band. The top is r²SCAN's, whose error differs between kinds of state, so a small shift between two crystals with unlike tops may be the functional's.", "The sites of Mo are numbered as the structure lists them, and a value without a site is the mean over its atoms.", "A positive shift is a higher binding energy than the reference's. The initial-state part is from the level's depth in the ground state, and the screening part is positive where the hole is screened less well than in the reference. Satellites, vibrations and surfaces are left out.", "The level's depth is from the crystal's own cell, and the screening part from two runs of the supercell with the same settings, with the hole and without. There the hole's atom is a species of its own, and the others may have softer PAW files.", "The reference was calculated at its measured structure."], "caution": "The crystal's structure or ground state is in some doubt; see the notes after the results.", "structure": {"cell": {"a": 3.205, "c": 12.595}, "sites": [["Mo", "1a", 0, 0, 0], ["Mo", "1b", "1/3", "2/3", 0.4899], ["Se", "1a", 0, 0, 0.6252], ["S", "1a", 0, 0, 0.3682], ["S", "1b", "1/3", "2/3", 0.1228], ["S", "1b", "1/3", "2/3", 0.8773]], "relaxed_in": "r²SCAN+rVV10", "starting_structure": "a calculated one from the Materials Project"}, "values": {"binding_energy_from_the_valence_band_top_eV": 228.61, "binding_energy_shift_eV": 0.71, "initial_state_part_eV": 0.48, "screening_part_eV": 0.23, "binding_energy_from_the_valence_band_top_by_site_eV": {"Mo1": 228.85, "Mo2": 228.36}, "binding_energy_shift_by_site_eV": {"Mo1": 0.95, "Mo2": 0.46}, "initial_state_part_by_site_eV": {"Mo1": 0.71, "Mo2": 0.25}, "screening_part_by_site_eV": {"Mo1": 0.24, "Mo2": 0.21}, "counted_from": "the valence band's top", "reference_counted_from": "the Fermi level"}, "ground_state": {"method": "r²SCAN+rVV10", "program": "our DFT code", "energy_above_hull_meV_per_atom": 7, "magnetic_order": "none"}, "notes_on_the_results": {"notes": ["The remaining notes are on the crystal's structure and ground state.", "An estimate puts this formula's other structure higher. It rests on a stored DFT result in our DFT code's r²SCAN, shifted by a fit to the scale of our DFT code's r²SCAN+rVV10. Only the shift depends on a structure that a learned potential relaxed.", "At its size, the gap in r²SCAN+rVV10 is typically 20 to 40% too narrow, by our tests, and can be under half the real one."]}, "run_times": {"this_property": ["Our DFT code, r²SCAN DFPT permittivity and Born charges with their ground state (6 atoms, 363 k-points, further k-points of its own for the field's response): 16 s on 16 vCPUs (AMD EPYC).", "pydefect, image-charge correction: 2 s on 4 vCPUs (AMD EPYC).", "Its runs, timed or not, include those on its reference."]}}